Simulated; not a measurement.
{"formula": "SrZnO2", "space_group": "Pnma", "property": "core-level shift in X-ray photoemission", "of": {"line": "O 1s", "reference": "IrO₂, in space group 136"}, "method": {"name": "r²SCAN without spin–orbit coupling, with a core electron taken out of one atom in a supercell of 64 atoms, and the valence electrons relaxed (ΔSCF). Our own script subtracts the reference crystal's result", "program": "VASP 6.6.1, with our DFT code and pydefect 0.10.1 for a charged supercell's images", "known_error": "In our tests on 16 lines of oxides with a gap, 11 shifts were 0.4 to 1.5 eV above the measured ones, by 1.1 on average, and the others, which were Ti's and those of the narrow-gap Bi₂O₂Se, were up to 0.8 below them."}, "notes": ["The hole leaves the supercell charged. The screening part includes a correction of +0.54 eV for its periodic images, with the electrons' permittivity of 3.8 to 4.0 that our DFT code gives in r²SCAN.", "Counted from the valence band's top, as the known error's measurements of such crystals are too, a shift tells as much of that top as of the atom's charge. Counted from the Fermi level, as most spectra are, the line would lie higher by up to that top's real distance from the conduction band. The top is r²SCAN's, whose error differs between kinds of state, so a small shift between two crystals with unlike tops may be the functional's.", "The sites of O are numbered as the structure lists them, and a value without a site is the mean over its atoms.", "A positive shift is a higher binding energy than the reference's. The initial-state part is from the level's depth in the ground state, and the screening part is positive where the hole is screened less well than in the reference. Satellites, vibrations and surfaces are left out.", "The level's depth is from the crystal's own cell, and the screening part from two runs of the supercell with the same settings, with the hole and without. There the hole's atom is a species of its own, and the others may have softer PAW files.", "The reference was calculated at its measured structure.", "The remaining notes are on the crystal's structure and ground state.", "The gap in r²SCAN is typically 20 to 30% too narrow, by our tests."], "caution": "The crystal's structure or ground state is in some doubt; see the notes after the results.", "structure": {"cell": {"a": 5.818, "b": 3.337, "c": 11.331}, "sites": [["Sr", "4c", 0.1924, 0.25, 0.131], ["Zn", "4c", 0.2934, 0.25, 0.8688], ["O", "4c", 0.0489, 0.25, 0.7418], ["O", "4c", 0.2619, 0.25, 0.4585]], "relaxed_in": "r²SCAN", "starting_structure": "a measured one from the Crystallography Open Database"}, "values": {"binding_energy_from_the_valence_band_top_eV": 528.24, "binding_energy_shift_eV": -1.76, "initial_state_part_eV": -3.25, "screening_part_eV": 1.49, "binding_energy_from_the_valence_band_top_by_site_eV": {"O1": 528.19, "O2": 528.28}, "binding_energy_shift_by_site_eV": {"O1": -1.81, "O2": -1.72}, "initial_state_part_by_site_eV": {"O1": -3.4, "O2": -3.1}, "screening_part_by_site_eV": {"O1": 1.59, "O2": 1.38}, "counted_from": "the valence band's top", "reference_counted_from": "the Fermi level"}, "ground_state": {"method": "r²SCAN", "program": "our DFT code", "energy_above_hull_meV_per_atom": 0, "magnetic_order": "none"}, "notes_on_the_results": {"notes": ["The remaining notes are on the crystal's structure and ground state.", "Learned potentials relaxed some other structures of this formula and put them higher, and DFT didn't calculate them, so one may still be lower."]}, "run_times": {"this_property": ["Our DFT code, r²SCAN DFPT permittivity and Born charges with their ground state (16 atoms, 80 k-points, further k-points of its own for the field's response): 21 s on 16 vCPUs (Intel Xeon).", "pydefect, image-charge correction: 3 s on 4 vCPUs (AMD EPYC).", "Its runs, timed or not, include those on its reference."]}}